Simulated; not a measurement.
{"subject": "A step of wet etching: the Ti–O bond of Ti(OH)F₂–OTi(OH)₃, attacked in water by H₃O⁺ (hydrolysis), with 3 further water molecules", "context": "The cluster is a free molecule that stands for one site of TiO₂, with no lattice to hold it. A metal starts with at most four neighbours here, fewer than it has in many solids, and so may react far more easily than its film. Its levels include its uptake of water, which is taken to be fast, so they aren't like for like with a nonmetal's. It can take up only the case's own few waters, which it shares with any second metal, so it may still have too few. The etchant is met in acid baths. Clusters and etchants are crossed systematically, so this needn't be a workable etch, and one step's rate isn't a film's etch rate.", "cluster_smiles": "[OH][Ti]([OH])([OH])[O:2][Ti:1]([OH])([F])[F]", "etchant_smiles": "[OH3+:3]", "numbered_atoms": "1 is the centre, 2 leaves it, and 3 or an atom like it attacks. Protons on N, O, S and halogens are free to move, so the names are of the starting forms.", "total_charge": 1, "method": {"search": "A learned potential (OrbMol-v2), with a correction for the solvent that we fitted to DFT, searched at random for the complexes, intermediates and saddles, with protons passing directly or by way of the other molecules. It kept only paths on which the named etchant breaks the named bond, though a water may bind the centre too, and which leave the cluster's other bonds whole. So an attack by another of the molecules, on another bond or on a capping group may be faster. It also left out structures with a further bridge to a metal, which can be much lower. Most of that search ran on a quicker network that we taught to copy the potential, which then refined the lowest. A second search tried more of the waters on each metal, and other ways of sharing them and their protons, at the minima and saddles of the likelier paths, and a third did so again at those that then seemed to decide the barrier. DFT converged those that seemed clearly lower, and ωB97M-V chose among them. B3LYP-D4 binds each of a metal's ligands about 10 kJ/mol more weakly than ωB97M-V. That, and its liking for H₃O⁺, were then allowed for in choosing those forms, the paths and the side wells. All structures are closed shells, so no path by way of radicals, or of the solid's own electrons and holes, was searched.", "structures_and_vibrations": "B3LYP-D4 in PySCF, in a C-PCM continuum of water with SMD's radii (but at least 2 Å for metals), then converged the lowest candidates, followed each saddle downhill to both its ends by relaxations in short steps, and gave the vibrations, by differences of its forces. Its basis is def2-SVP on H to F, and def2-TZVP on heavier atoms without the main groups' f functions, with diffuse functions on N, chalcogens and halogens. Every structure, vibration and energy here is from DFT or beyond. ", "energies": "Final energies are single points by PySCF, in the def2-TZVPD basis with density fitting, in SMD's continuum of water at 25 °C, with SMD18's radii for Br and I and at least 2 Å for each metal. Elements past Kr have def2's scalar-relativistic core potentials, and there is no other relativity, no spin–orbit coupling and no counterpoise correction. The second continuum is C-PCM, with 1.2 times the van der Waals radii (1.32 Å for H, and at least 2.4 Å for metals) and no surface tensions. The values in a vacuum are on the same structures. There most ions with two or more negative charges don't bind their last electrons, which only the basis holds in. CCSD(T) is a composite estimate of its basis limit in a vacuum, with ωB97M-V's solvation energy added: Hartree–Fock in quadruple zeta, MP2's correlation extrapolated from triple and quadruple zeta (both by PySCF), and Psi4's DLPNO-CCSD(T) less its local MP2 in triple zeta, with its normal cut-offs, but for a tight one on pairs and looser ones on triples. The bases are jun-cc-pV(n+d)Z for H, B to F and Al to Cl, cc-pwCVnZ for the d block, and aug-cc-pwCVnZ less its highest diffuse shell for the heavier p block, with core potentials from Cu on. The d block's outer cores and the heavier p block's d shells are correlated, and other cores are frozen. On 14 small reactions of ours, the local approximation was 0.014 eV (0.6% of their mean size) from canonical CCSD(T) on average, and at most 0.04 eV (3%), and bound every complex a little too weakly.", "charges_and_bond_orders": "Charges, Wiberg's bond orders (both in intrinsic atomic orbitals) and frontier levels are ωB97M-V's in SMD. Atoms are numbered by their lines in that point's own structure, and angles are in degrees.", "free_energies": "A free energy adds to each method's energy the zero-point and thermal terms of a rigid rotor and harmonic oscillator, with Grimme's free-rotor entropy for soft modes, at 1 mol/L. Each state is the lowest arrangement that was found for it, with no symmetry number or entropy of conformers, so values are for one bond. Changes of conformer and of hydrogen bonds, the moves of protons away from an intermediate's centre or within the reactants' and products' complexes, and a metal's uptake of water are all taken to be fast.", "barriers_and_rates": "The barrier is the largest rise in free energy along the path, from the separate reactants, their complex, or any intermediate that is reached before that rise's top. B3LYP-D4, with estimated thermal terms, judges which minima off the path are so reached. But where such a minimum seemed deep enough to raise the barrier, and its way in lay within about 30 kJ/mol of that top, ωB97M-V at 25 °C settles it for all methods. Every method's barrier is along the path that is lowest by ωB97M-V, which needn't be its own lowest. Rates are Eyring's, with no tunnelling or recrossing. The continuum is that of pure water at 25 °C at every temperature, which is a rough stand-in for a hot or concentrated bath, and its own entropy is counted in the energy. Bringing molecules together costs a gas's entropy here, so a barrier from the separate reactants probably grows too fast with temperature, by roughly 15 kJ/mol in 100 K, and these rates give no reliable activation energy."}, "known_errors": "These calculations missed their check against measurements, in every method. On 31 measured rates of molecules in water, ωB97M-V's barriers are 13 kJ/mol (17%) off on average, which is over a hundredfold in rate. It orders 49 of 53 clearly different pairs of molecules' rates rightly, but its differences are about as far off as the measured ones are large. Against 19 etch rates of Si, Ge and their compounds, each taken as one site's barrier, it's 27 kJ/mol (30%) off, and orders only 16 of 21 clear pairs rightly, so it doesn't predict selectivities. Its 22 activation energies are 30 kJ/mol (51%) too low on average. No molecule tested an oxidation, fluoride's attack on Si, or any bond of Si or Ge but Si–O, and nothing tested HfO₂, ZrO₂, a low-k film or any III–V compound but AlN. For metals, ωB97M-V's barriers are 15 kJ/mol (29%) too low on average for eight exchanges on dissolved Al and Ga. Against nine etch rates of metals' oxides they are 44 (54%) too low, and order only 8 of 14 clear pairs rightly. Water's own path also runs in such a bath, so a barrier above water's doesn't mean that this etchant slows the step. In our own tests, three new searches in place of the one, with an earlier and less thorough way of following them up, moved 102 barriers by 4 kJ/mol (6%) on average, 13 of them by over 10, and by at most 26. Converging and vibrating the structures again in a triple-zeta basis on every atom moved 21 smaller cases' barriers by 1.2 kJ/mol (1.4%) on average, and by at most 4. The forces leave out the grid's response. Adding it, on a finer grid, moved 34 structures' free energies by 0.3 kJ/mol on average (0.4% of a typical barrier), and by at most 3.", "separate_reactants": {"about": "The zero of every level is the cluster alone at 1 mol/L, and the etchant together with its waters at 1 mol/L, each in the continuum. Its metal has taken up no more water there, so the other levels include any that it then binds.", "cluster": {"centre": "Ti6", "centre's_charge": 1.63, "centre's_neighbours": [{"atoms": "Ti6–O5", "group": "O(Ti), which leaves", "length_ang": 1.766, "bond_order": 1.11, "charge": -0.73, "hydrogen_bonds_accepted": 0}, {"atoms": "Ti6–O7", "group": "OH", "length_ang": 1.796, "bond_order": 1.04, "charge": -0.77, "hydrogen_bonds_accepted": 0, "angle_from_the_leaving_atom": 105}, {"atoms": "Ti6–F8", "group": "F", "length_ang": 1.804, "bond_order": 0.77, "charge": -0.52, "hydrogen_bonds_accepted": 0, "angle_from_the_leaving_atom": 111}, {"atoms": "Ti6–F9", "group": "F", "length_ang": 1.804, "bond_order": 0.77, "charge": -0.52, "hydrogen_bonds_accepted": 0, "angle_from_the_leaving_atom": 110}], "highest_filled_eV": -11.644, "lowest_empty_eV": 0.278}, "etchant_with_its_waters": {"molecules": "H₃O⁺ + 3 H₂O", "highest_filled_eV": -12.24, "imaginary_modes_counted_as_real_per_cm": ["30i"]}}, "mechanism": "hydrolysis, in which the metal's uptake of water isn't counted as a step of its own", "lowest_path_found": [{"point": "the reactants' complex", "molecules": "Ti₂H₁₃O₉F₂⁺", "free_energy_at_25_C_kJ_per_mol": {"ωB97M-V": -37.6, "PBE0-D3(BJ)": -12.0, "r²SCAN-D4": -33.8, "LC-ωPBE-D3(BJ)": -22.5, "ωB97M-V in C-PCM": -51.2}, "energy_without_thermal_terms_by_ωB97M-V_kJ_per_mol": -122.1, "centre": "Ti6", "centre's_charge": 1.56, "centre's_neighbours": [{"atoms": "Ti6–O5", "group": "O(Ti), which leaves", "length_ang": 1.818, "bond_order": 0.97, "charge": -0.66, "hydrogen_bonds_accepted": 0}, {"atoms": "Ti6–F8", "group": "F", "length_ang": 1.824, "bond_order": 0.76, "charge": -0.52, "hydrogen_bonds_accepted": 0, "angle_from_the_leaving_atom": 99}, {"atoms": "Ti6–F9", "group": "F", "length_ang": 1.853, "bond_order": 0.68, "charge": -0.56, "hydrogen_bonds_accepted": 0, "angle_from_the_leaving_atom": 100}, {"atoms": "Ti6–O11", "group": "OH", "length_ang": 1.883, "bond_order": 0.8, "charge": -0.79, "hydrogen_bonds_accepted": 1, "angle_from_the_leaving_atom": 96}, {"atoms": "Ti6–O12", "group": "OH₂", "length_ang": 2.215, "bond_order": 0.26, "charge": -0.71, "hydrogen_bonds_accepted": 0, "angle_from_the_leaving_atom": 171}, {"atoms": "Ti6–O13", "group": "OH₂", "length_ang": 2.197, "bond_order": 0.29, "charge": -0.73, "hydrogen_bonds_accepted": 0, "angle_from_the_leaving_atom": 88}]}, {"point": "saddle 1", "what": "Between the two ends of its descents, Ti6–O5 breaks.", "unstable_mode_per_cm": "141i", "that_mode_mostly_changes": ["O5–Ti6"], "free_energy_at_25_C_kJ_per_mol": {"ωB97M-V": 9.4, "PBE0-D3(BJ)": 31.9, "r²SCAN-D4": 14.2, "LC-ωPBE-D3(BJ)": 20.8, "ωB97M-V in C-PCM": 0.8}, "energy_without_thermal_terms_by_ωB97M-V_kJ_per_mol": -60.9, "centre": "Ti6", "centre's_charge": 1.61, "centre's_neighbours": [{"atoms": "Ti6–O5", "group": "OH(Ti), which leaves", "length_ang": 3.191, "bond_order": 0.03, "charge": -0.73, "hydrogen_bonds_accepted": 0}, {"atoms": "Ti6–O7", "group": "OH", "length_ang": 1.874, "bond_order": 0.79, "charge": -0.79, "hydrogen_bonds_accepted": 1, "angle_from_the_leaving_atom": 74}, {"atoms": "Ti6–F8", "group": "F", "length_ang": 1.827, "bond_order": 0.73, "charge": -0.53, "hydrogen_bonds_accepted": 0, "angle_from_the_leaving_atom": 64}, {"atoms": "Ti6–F9", "group": "F", "length_ang": 1.824, "bond_order": 0.75, "charge": -0.53, "hydrogen_bonds_accepted": 0, "angle_from_the_leaving_atom": 82}, {"atoms": "Ti6–O10", "group": "OH", "length_ang": 1.791, "bond_order": 1.09, "charge": -0.72, "hydrogen_bonds_accepted": 0, "angle_from_the_leaving_atom": 173}, {"atoms": "Ti6–O11", "group": "OH₂", "length_ang": 2.123, "bond_order": 0.34, "charge": -0.72, "hydrogen_bonds_accepted": 0, "angle_from_the_leaving_atom": 83}]}, {"point": "the products' complex", "molecules": "TiH₇O₄F₂⁺ + TiH₆O₅", "free_energy_at_25_C_kJ_per_mol": {"ωB97M-V": -0.9, "PBE0-D3(BJ)": 16.7, "r²SCAN-D4": 0.9, "LC-ωPBE-D3(BJ)": 8.8, "ωB97M-V in C-PCM": -7.7}, "energy_without_thermal_terms_by_ωB97M-V_kJ_per_mol": -77.9, "centre": "Ti6", "centre's_charge": 1.57, "centre's_neighbours": [{"atoms": "Ti6–O5", "group": "OH(Ti), which leaves", "length_ang": 4.035, "bond_order": 0, "charge": -0.79, "hydrogen_bonds_accepted": 1}, {"atoms": "Ti6–O7", "group": "OH₂", "length_ang": 2.132, "bond_order": 0.33, "charge": -0.72, "hydrogen_bonds_accepted": 0}, {"atoms": "Ti6–F8", "group": "F", "length_ang": 1.816, "bond_order": 0.78, "charge": -0.51, "hydrogen_bonds_accepted": 0}, {"atoms": "Ti6–F9", "group": "F", "length_ang": 1.821, "bond_order": 0.76, "charge": -0.52, "hydrogen_bonds_accepted": 0}, {"atoms": "Ti6–O10", "group": "OH₂", "length_ang": 2.086, "bond_order": 0.39, "charge": -0.7, "hydrogen_bonds_accepted": 0}, {"atoms": "Ti6–O12", "group": "OH₂", "length_ang": 2.242, "bond_order": 0.25, "charge": -0.72, "hydrogen_bonds_accepted": 0}, {"atoms": "Ti6–O13", "group": "OH", "length_ang": 1.746, "bond_order": 1.28, "charge": -0.66, "hydrogen_bonds_accepted": 0}]}], "barrier": {"at_25_C_kJ_per_mol": {"ωB97M-V": 47.0, "PBE0-D3(BJ)": 43.9, "r²SCAN-D4": 48.0, "LC-ωPBE-D3(BJ)": 43.3, "ωB97M-V in C-PCM": 52.0}, "range_over_the_methods_kJ_per_mol": 8.7, "that_range_as_percent_of_ωB97M-V's_barrier": 19, "by_ωB97M-V_it_runs": "from the reactants' complex to saddle 1", "its_parts_by_ωB97M-V_kJ_per_mol": {"energy_in_a_vacuum": 93.0, "the_continuum": -31.7, "zero_point_energy": -11.6, "thermal_enthalpy": 0.8, "minus_T_times_entropy": -3.6}, "the_same_rise_by_the_structures'_B3LYP-D4_kJ_per_mol": 38.6}, "rates": [{"celsius": 25, "barrier_by_ωB97M-V_kJ_per_mol": 47.0, "log10_of_the_rate_per_second_with_1_mol_per_L_of_etchant": {"ωB97M-V": 4.6, "PBE0-D3(BJ)": 5.1, "r²SCAN-D4": 4.4, "LC-ωPBE-D3(BJ)": 5.2, "ωB97M-V in C-PCM": 3.7}}, {"celsius": 80, "barrier_by_ωB97M-V_kJ_per_mol": 46.7, "log10_of_the_rate_per_second_with_1_mol_per_L_of_etchant": {"ωB97M-V": 6.0, "PBE0-D3(BJ)": 6.4, "r²SCAN-D4": 5.8, "LC-ωPBE-D3(BJ)": 6.5, "ωB97M-V in C-PCM": 5.2}}, {"celsius": 160, "barrier_by_ωB97M-V_kJ_per_mol": 46.4, "log10_of_the_rate_per_second_with_1_mol_per_L_of_etchant": {"ωB97M-V": 7.4, "PBE0-D3(BJ)": 5.9, "r²SCAN-D4": 7.2, "LC-ωPBE-D3(BJ)": 7.2, "ωB97M-V in C-PCM": 6.7}}], "net_reaction": {"about": "That bond's reaction with the neutral reagent, between separate molecules in the continuum with no explicit water, each at 1 mol/L but for water, which is pure. Against eight measured equilibria, ωB97M-V's net reactions are 28 kJ/mol (109%) too favourable for the four in which HF replaces a borate's OH, and 6 (47%) off on average for the rest.", "smiles": "O + [OH][Ti]([OH])([OH])[O][Ti]([OH])([F])[F] >> [OH][Ti]([OH])([F])[F] + [OH][Ti]([OH])([OH])[OH]", "free_energy_at_25_C_kJ_per_mol": {"ωB97M-V": 10.7, "PBE0-D3(BJ)": 14.0, "r²SCAN-D4": 13.7, "LC-ωPBE-D3(BJ)": 11.8, "CCSD(T)": 20.6, "ωB97M-V in C-PCM": 7.4}, "energy_without_thermal_terms_by_ωB97M-V_kJ_per_mol": 45.4}, "starts_in_the_search": 11690, "series": ["M(OH)F₂–OM(OH)₃, in which what changes is the element M", "Ti(OH)F₂–OTi(OH)₃ with each etchant"], "structures_ang": {"the separate cluster": ["O -1.329 0.663 -0.876", "Ti 0.437 0.256 -1.045", "O 1.435 1.741 -1.261", "O 0.717 -0.913 -2.389", "O 0.864 -0.545 0.577", "Ti 0.050 -0.851 2.113", "O -1.628 -0.264 1.860", "F 0.044 -2.614 2.494", "F 0.844 0.078 3.441", "H -2.013 0.454 -1.534", "H 1.149 2.666 -1.187", "H 1.280 -0.780 -3.170", "H -1.849 0.110 0.977"], "the reactants' complex": ["O -0.750 -0.893 1.468", "Ti -0.091 -1.421 -0.499", "O -1.538 -0.505 -1.222", "O -1.470 -3.083 -0.104", "O 1.064 -0.032 -0.384", "Ti 1.166 1.727 0.065", "O 1.155 -2.709 0.757", "F 2.774 1.703 0.926", "F 1.874 2.433 -1.495", "O 0.545 -2.351 -1.914", "O 0.065 1.589 1.587", "O 0.994 3.898 0.465", "O -0.718 2.049 -1.018", "H -1.683 -1.038 1.691", "H -0.541 0.076 1.646", "H -2.373 -2.848 0.168", "H 2.016 -2.964 0.386", "H -1.165 -3.754 0.530", "H 0.299 -3.249 -2.190", "H -0.568 2.253 1.901", "H -1.167 1.174 -1.177", "H -1.970 -0.816 -2.034", "H 0.251 4.249 0.983", "H 1.089 4.482 -0.305", "H 1.324 -2.408 1.665", "H -0.583 2.441 -1.895"], "saddle 1": ["O -0.136 1.389 0.603", "Ti -1.440 0.012 -0.344", "O -0.282 -0.294 -1.766", "O -2.727 0.951 1.125", "O -0.769 -1.224 0.801", "Ti 2.410 -1.501 0.806", "O 2.035 0.212 1.466", "F 1.482 -2.807 -0.071", "F 2.096 -2.253 2.439", "O 4.172 -1.770 0.626", "O 2.220 -0.536 -1.074", "O -2.953 -0.732 -0.995", "O -1.923 1.946 -1.399", "H 0.072 2.206 0.124", "H -0.507 -0.081 -2.685", "H -3.671 1.072 0.932", "H 0.730 0.984 0.922", "H 4.865 -1.238 1.053", "H 2.047 0.305 2.434", "H -0.674 -2.167 0.588", "H 2.635 0.340 -1.132", "H 1.274 -0.425 -1.407", "H -3.863 -0.397 -1.044", "H -2.416 1.769 1.547", "H -1.889 1.899 -2.368", "H -2.786 2.337 -1.185"], "the products' complex": ["O -1.188 1.384 -0.165", "Ti -0.030 1.706 1.240", "O 0.408 3.554 0.075", "O -0.313 2.900 2.577", "O 1.741 1.213 0.873", "Ti 0.647 -2.216 -0.950", "O -0.557 -0.649 -1.749", "F 1.203 -3.852 -0.390", "F 1.297 -2.335 -2.647", "O -0.646 -1.990 0.670", "O -0.429 0.133 2.148", "O -1.122 -3.367 -1.708", "O 1.798 -1.149 -0.184", "H -1.680 2.077 -0.633", "H 1.044 4.182 0.457", "H -0.388 3.864 2.486", "H 0.683 3.424 -0.847", "H -1.590 -2.186 0.561", "H -0.568 -1.178 1.268", "H -0.809 0.119 -1.157", "H -0.096 -0.049 3.042", "H -0.247 -0.270 -2.587", "H -1.435 -4.114 -1.173", "H -1.911 -2.843 -1.924", "H 2.354 1.863 0.493", "H 1.834 -0.220 0.224"]}, "run_times": ["search by a learned potential (OrbMol-v2) plus a model of solvation (26 atoms): 551 s on 32 vCPUs (AMD EPYC).", "convergence of saddles, with the descents to their ends, by B3LYP-D4 in C-PCM water, in PySCF, 2 runs (26 atoms): 899 to 1,156 s each on 16 vCPUs (AMD EPYC).", "relaxation of the lowest candidates by B3LYP-D4 in C-PCM water, in PySCF, 4 runs (26 atoms): 359 to 652 s each on 16 vCPUs (AMD EPYC, Intel Xeon).", "search by a learned potential (OrbMol-v2) plus a model of solvation, 5 runs (13 to 26 atoms): 116 to 674 s each on 16 vCPUs (AMD EPYC, Intel Xeon).", "vibrations by B3LYP-D4 in C-PCM water, in PySCF, 3 runs (26 atoms): 683 to 947 s each on 32 vCPUs (AMD EPYC, Intel Xeon).", "def2-TZVPD single points in PySCF, in four functionals in SMD water, and in ωB97M-V also in C-PCM and a vacuum, 6 runs (26 atoms): 820 to 1,195 s each on 8 vCPUs (AMD EPYC, Intel Xeon).", "relaxation of the lowest candidates by B3LYP-D4 in C-PCM water, in PySCF (13 atoms): 466 s on 8 vCPUs (AMD EPYC).", "vibrations by B3LYP-D4 in C-PCM water, in PySCF (13 atoms): 248 s on 16 vCPUs (AMD EPYC).", "relaxation of the lowest candidates by B3LYP-D4 in C-PCM water, in PySCF, 4 runs (3 to 13 atoms): 17 to 244 s each on 4 vCPUs (AMD EPYC).", "vibrations by B3LYP-D4 in C-PCM water, in PySCF, 4 runs (3 to 13 atoms): 7 to 149 s each on 4 vCPUs (AMD EPYC, Intel Xeon).", "search by a learned potential (OrbMol-v2) plus a model of solvation, 3 runs (3 to 9 atoms): 10 to 205 s each on 4 vCPUs (AMD EPYC, Intel Xeon).", "def2-TZVPD single points in PySCF, in four functionals in SMD water, and in ωB97M-V also in C-PCM and a vacuum, 5 runs (3 to 13 atoms): 18 to 519 s each on 4 vCPUs (AMD EPYC)."]}